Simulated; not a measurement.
{"series": "Ions by the loss of X from SnIX, in the gas", "what_changes": "the ligand X", "about": "These values are gathered from the members' own records, and the series may have further members that aren't given here. A pair of members is compared in the methods that have both. The methods disagree on it if two put it in opposite orders, each by more than any stated margin, and it's otherwise too close to tell if one is within that margin. Signs are counted likewise. A percentage is null where the mean size is within the margin. Agreement between methods doesn't show that they're right.", "quantities": [{"quantity": "the threshold at 0 K of dissociative attachment, with the electron on what is lost, in eV", "methods_and_checks": ["A threshold is the least energy that an electron has to bring for the parts at rest, with no barrier or resonance calculated, and a negative one means that the step gives out energy. Single points in PySCF, in a triple-zeta basis with diffuse functions (quadruple zeta for CCSD(T)), on ωB97X-D3(BJ) structures, with a shared spin–orbit shift and, unless the value is vertical, zero-point energy. A member may never have been made. Each ion has the lowest form that any start reached. Other isomers weren't searched for, and may lie lower. Thresholds of attachment aren't checked against measurements."], "members": [{"member": "e⁻ + SnHI → SnI + H⁻ (X = H)", "ωB97M-V": 1.7, "PBE0-D3(BJ)": 1.79, "r²SCAN-D4": 1.73, "B2GP-PLYP-D3(BJ)": 1.87, "CCSD(T)": 1.75}, {"member": "e⁻ + SnMeI → SnI + CH3⁻ (X = Me)", "ωB97M-V": 2.25, "PBE0-D3(BJ)": 2.32, "r²SCAN-D4": 2.22, "B2GP-PLYP-D3(BJ)": 2.3, "CCSD(T)": 2.24}, {"member": "e⁻ + SnFI → SnI + F⁻ (X = F)", "ωB97M-V": 1.61, "PBE0-D3(BJ)": 1.61, "r²SCAN-D4": 1.7, "B2GP-PLYP-D3(BJ)": 1.57, "CCSD(T)": 1.63}, {"member": "e⁻ + SnClI → SnI + Cl⁻ (X = Cl)", "ωB97M-V": 0.22, "PBE0-D3(BJ)": 0.29, "r²SCAN-D4": 0.29, "B2GP-PLYP-D3(BJ)": 0.29, "CCSD(T)": 0.26}, {"member": "e⁻ + SnBrI → SnI + Br⁻ (X = Br)", "ωB97M-V": -0.05, "PBE0-D3(BJ)": 0.04, "r²SCAN-D4": 0.02, "B2GP-PLYP-D3(BJ)": 0.07, "CCSD(T)": -0.03}, {"member": "e⁻ + SnI2 → SnI + I⁻ (X = I)", "ωB97M-V": -0.41, "PBE0-D3(BJ)": -0.28, "r²SCAN-D4": -0.34, "B2GP-PLYP-D3(BJ)": -0.21, "CCSD(T)": -0.38}], "agreement": {"margin": 0.05, "all methods": {"on_each_member's_sign": {"agree": 5, "disagree": 0, "too_close_to_tell": 1}, "on_each_pair's_order": {"agree": 14, "disagree": 0, "too_close_to_tell": 1}}, "PBE0-D3(BJ) against ωB97M-V": {"on_each_member's_sign": {"agree": 5, "disagree": 0, "too_close_to_tell": 1}, "on_each_pair's_order": {"agree": 15, "disagree": 0}, "mean_difference": 0.075, "mean_absolute_difference_as_percent_of_the_mean_size": 7.2, "mean_absolute_difference_in_changes_between_members_as_percent_of_their_mean_size": 3.7}, "r²SCAN-D4 against ωB97M-V": {"on_each_member's_sign": {"agree": 5, "disagree": 0, "too_close_to_tell": 1}, "on_each_pair's_order": {"agree": 14, "disagree": 0, "too_close_to_tell": 1}, "mean_difference": 0.05, "mean_absolute_difference_as_percent_of_the_mean_size": 5.8, "mean_absolute_difference_in_changes_between_members_as_percent_of_their_mean_size": 3.6}, "B2GP-PLYP-D3(BJ) against ωB97M-V": {"on_each_member's_sign": {"agree": 5, "disagree": 0, "too_close_to_tell": 1}, "on_each_pair's_order": {"agree": 15, "disagree": 0}, "mean_difference": 0.095, "mean_absolute_difference_as_percent_of_the_mean_size": 10.4, "mean_absolute_difference_in_changes_between_members_as_percent_of_their_mean_size": 8.1}, "CCSD(T) against ωB97M-V": {"on_each_member's_sign": {"agree": 5, "disagree": 0, "too_close_to_tell": 1}, "on_each_pair's_order": {"agree": 15, "disagree": 0}, "mean_difference": 0.025, "mean_absolute_difference_as_percent_of_the_mean_size": 2.7, "mean_absolute_difference_in_changes_between_members_as_percent_of_their_mean_size": 1.9}}}, {"quantity": "the threshold at 0 K of dissociative ionisation, in eV", "methods_and_checks": ["A threshold is the least energy that an electron has to bring for the parts at rest, with no barrier or resonance calculated, and a negative one means that the step gives out energy. Single points in PySCF, in a triple-zeta basis with diffuse functions (quadruple zeta for CCSD(T)), on ωB97X-D3(BJ) structures, with a shared spin–orbit shift and, unless the value is vertical, zero-point energy. A member may never have been made. Each ion has the lowest form that any start reached. Other isomers weren't searched for, and may lie lower. The check that follows covers only the members that are marked as within it. On 16 measured thresholds of dissociative ionisation (of halomethanes, three hydrides and three carbonyls), ωB97M-V is off by a mean of 0.25 eV (2.1%), which passes the limit of 3% that was set beforehand, as do its trends."], "members": [{"member": "e⁻ + SnHI → SnI⁺ + H + 2 e⁻ (X = H)", "ωB97M-V": 9.5, "PBE0-D3(BJ)": 9.4, "r²SCAN-D4": 9.47, "B2GP-PLYP-D3(BJ)": 9.31, "CCSD(T)": 9.45}, {"member": "e⁻ + SnMeI → SnI⁺ + CH3 + 2 e⁻ (X = Me)", "ωB97M-V": 9.33, "PBE0-D3(BJ)": 9.26, "r²SCAN-D4": 9.15, "B2GP-PLYP-D3(BJ)": 9.19, "CCSD(T)": 9.27}, {"member": "e⁻ + SnFI → SnI⁺ + F + 2 e⁻ (X = F)", "ωB97M-V": 11.97, "PBE0-D3(BJ)": 11.85, "r²SCAN-D4": 12.05, "B2GP-PLYP-D3(BJ)": 11.86, "CCSD(T)": 11.95}, {"member": "e⁻ + SnClI → SnI⁺ + Cl + 2 e⁻ (X = Cl)", "ωB97M-V": 10.84, "PBE0-D3(BJ)": 10.83, "r²SCAN-D4": 10.92, "B2GP-PLYP-D3(BJ)": 10.74, "CCSD(T)": 10.76}, {"member": "e⁻ + SnBrI → SnI⁺ + Br + 2 e⁻ (X = Br)", "ωB97M-V": 10.21, "PBE0-D3(BJ)": 10.32, "r²SCAN-D4": 10.41, "B2GP-PLYP-D3(BJ)": 10.24, "CCSD(T)": 10.21}, {"member": "e⁻ + SnI2 → SnI⁺ + I + 2 e⁻ (X = I)", "ωB97M-V": 9.54, "PBE0-D3(BJ)": 9.71, "r²SCAN-D4": 9.73, "B2GP-PLYP-D3(BJ)": 9.64, "CCSD(T)": 9.54}], "agreement": {"margin": 0.05, "all methods": {"on_each_member's_sign": {"agree": 6, "disagree": 0}, "on_each_pair's_order": {"agree": 14, "disagree": 0, "too_close_to_tell": 1}}, "PBE0-D3(BJ) against ωB97M-V": {"on_each_member's_sign": {"agree": 6, "disagree": 0}, "on_each_pair's_order": {"agree": 14, "disagree": 0, "too_close_to_tell": 1}, "mean_difference": -0.00333, "mean_absolute_difference_as_percent_of_the_mean_size": 0.9, "mean_absolute_difference_in_changes_between_members_as_percent_of_their_mean_size": 12.0}, "r²SCAN-D4 against ωB97M-V": {"on_each_member's_sign": {"agree": 6, "disagree": 0}, "on_each_pair's_order": {"agree": 14, "disagree": 0, "too_close_to_tell": 1}, "mean_difference": 0.0567, "mean_absolute_difference_as_percent_of_the_mean_size": 1.2, "mean_absolute_difference_in_changes_between_members_as_percent_of_their_mean_size": 14.3}, "B2GP-PLYP-D3(BJ) against ωB97M-V": {"on_each_member's_sign": {"agree": 6, "disagree": 0}, "on_each_pair's_order": {"agree": 14, "disagree": 0, "too_close_to_tell": 1}, "mean_difference": -0.0683, "mean_absolute_difference_as_percent_of_the_mean_size": 1.1, "mean_absolute_difference_in_changes_between_members_as_percent_of_their_mean_size": 11.0}, "CCSD(T) against ωB97M-V": {"on_each_member's_sign": {"agree": 6, "disagree": 0}, "on_each_pair's_order": {"agree": 14, "disagree": 0, "too_close_to_tell": 1}, "mean_difference": -0.035, "mean_absolute_difference_as_percent_of_the_mean_size": 0.3, "mean_absolute_difference_in_changes_between_members_as_percent_of_their_mean_size": 3.4}}}, {"quantity": "the threshold at 0 K of dissociative attachment, with the electron on what remains, in eV", "methods_and_checks": ["A threshold is the least energy that an electron has to bring for the parts at rest, with no barrier or resonance calculated, and a negative one means that the step gives out energy. Single points in PySCF, in a triple-zeta basis with diffuse functions (quadruple zeta for CCSD(T)), on ωB97X-D3(BJ) structures, with a shared spin–orbit shift and, unless the value is vertical, zero-point energy. A member may never have been made. Each ion has the lowest form that any start reached. Other isomers weren't searched for, and may lie lower. Thresholds of attachment aren't checked against measurements."], "members": [{"member": "e⁻ + SnHI → SnI⁻ + H (X = H)", "ωB97M-V": 0.99, "PBE0-D3(BJ)": 0.86, "r²SCAN-D4": 0.83, "B2GP-PLYP-D3(BJ)": 0.94, "CCSD(T)": 0.94}, {"member": "e⁻ + SnMeI → SnI⁻ + CH3 (X = Me)", "ωB97M-V": 0.83, "PBE0-D3(BJ)": 0.72, "r²SCAN-D4": 0.51, "B2GP-PLYP-D3(BJ)": 0.81, "CCSD(T)": 0.77}, {"member": "e⁻ + SnFI → SnI⁻ + F (X = F)", "ωB97M-V": 3.47, "PBE0-D3(BJ)": 3.3, "r²SCAN-D4": 3.4, "B2GP-PLYP-D3(BJ)": 3.49, "CCSD(T)": 3.45}, {"member": "e⁻ + SnClI → SnI⁻ + Cl (X = Cl)", "ωB97M-V": 2.33, "PBE0-D3(BJ)": 2.29, "r²SCAN-D4": 2.27, "B2GP-PLYP-D3(BJ)": 2.36, "CCSD(T)": 2.26}, {"member": "e⁻ + SnBrI → SnI⁻ + Br (X = Br)", "ωB97M-V": 1.7, "PBE0-D3(BJ)": 1.78, "r²SCAN-D4": 1.77, "B2GP-PLYP-D3(BJ)": 1.86, "CCSD(T)": 1.7}, {"member": "e⁻ + SnI2 → SnI⁻ + I (X = I)", "ωB97M-V": 1.04, "PBE0-D3(BJ)": 1.16, "r²SCAN-D4": 1.08, "B2GP-PLYP-D3(BJ)": 1.26, "CCSD(T)": 1.03}], "agreement": {"margin": 0.05, "all methods": {"on_each_member's_sign": {"agree": 6, "disagree": 0}, "on_each_pair's_order": {"agree": 14, "disagree": 0, "too_close_to_tell": 1}}, "PBE0-D3(BJ) against ωB97M-V": {"on_each_member's_sign": {"agree": 6, "disagree": 0}, "on_each_pair's_order": {"agree": 14, "disagree": 0, "too_close_to_tell": 1}, "mean_difference": -0.0417, "mean_absolute_difference_as_percent_of_the_mean_size": 6.3, "mean_absolute_difference_in_changes_between_members_as_percent_of_their_mean_size": 12.0}, "r²SCAN-D4 against ωB97M-V": {"on_each_member's_sign": {"agree": 6, "disagree": 0}, "on_each_pair's_order": {"agree": 14, "disagree": 0, "too_close_to_tell": 1}, "mean_difference": -0.0833, "mean_absolute_difference_as_percent_of_the_mean_size": 6.9, "mean_absolute_difference_in_changes_between_members_as_percent_of_their_mean_size": 14.3}, "B2GP-PLYP-D3(BJ) against ωB97M-V": {"on_each_member's_sign": {"agree": 6, "disagree": 0}, "on_each_pair's_order": {"agree": 14, "disagree": 0, "too_close_to_tell": 1}, "mean_difference": 0.06, "mean_absolute_difference_as_percent_of_the_mean_size": 4.8, "mean_absolute_difference_in_changes_between_members_as_percent_of_their_mean_size": 10.6}, "CCSD(T) against ωB97M-V": {"on_each_member's_sign": {"agree": 6, "disagree": 0}, "on_each_pair's_order": {"agree": 14, "disagree": 0, "too_close_to_tell": 1}, "mean_difference": -0.035, "mean_absolute_difference_as_percent_of_the_mean_size": 2.0, "mean_absolute_difference_in_changes_between_members_as_percent_of_their_mean_size": 3.0}}}]}